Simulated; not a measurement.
{"series": "CCHCH(C)O*, on the clean faces of conductors", "what_changes": "the face", "about": "These values are gathered from the members' own records, and the series may have further members that aren't given here. A pair of members is compared in the methods that have both. The methods disagree on it if two put it in opposite orders, each by more than any stated margin, and it's otherwise too close to tell if one is within that margin. Signs are counted likewise. A percentage is null where the mean size is within the margin. Agreement between methods doesn't show that they're right.", "quantities": [{"quantity": "the energy of 4 CH4(g) + H2O(g) → CCHCH(C)O* + 8 H2(g), in eV", "methods_and_checks": ["Plane-wave PAW DFT. rev-vdW-DF2 made the structures and vibrations, from starts that learned potentials proposed, and r²SCAN+rVV10, optB88-vdW and RPBE are single points on those structures. optB88-vdW is close kin to rev-vdW-DF2, so their agreement shows little, and RPBE has no dispersion, so it binds large fragments too weakly. A star marks what is adsorbed. Each fragment is alone in its cell on a clean face, where a film that grows is crowded and rough. Energies are electronic, with no zero-point energy unless they say so. Against 9 binding energies of H, O and small molecules on Ru, Rh and Ir, derived from measurements, the mean absolute error was 0.33 eV (29% of the mean size) in rev-vdW-DF2, 0.49 (43%) in r²SCAN+rVV10, 0.33 (29%) in optB88-vdW and 0.29 (25%) in RPBE. In rev-vdW-DF2, all of them were too strong. RPBE's error is mostly that of NH₃ and two alkanes, which it binds too weakly or not at all. In rev-vdW-DF2, 7 differences between them of over 0.2 eV (0.61 on average) were 25% off, and 100% had the right sign. So rev-vdW-DF2 missed our pass mark (0.2 eV and 25%, with differences under 50% off and 85% right in sign). Trends between faces are barely tested. No measured case had a halogen, a precursor or a large ligand, or was on Mo or a compound."], "members": [{"member": "Ir(111)", "rev-vdW-DF2": 5.27, "r²SCAN+rVV10": 5.66, "optB88-vdW": 5.43, "RPBE": 7.02}, {"member": "Ir(211)", "rev-vdW-DF2": 4.54, "r²SCAN+rVV10": 4.83, "optB88-vdW": 4.75, "RPBE": 6.52}, {"member": "Ru(0001)", "rev-vdW-DF2": 4.49, "r²SCAN+rVV10": 4.91, "optB88-vdW": 4.62, "RPBE": 6.35}], "agreement": {"margin": 0.05, "all methods but RPBE": {"on_each_member's_sign": {"agree": 3, "disagree": 0}, "on_each_pair's_order": {"agree": 2, "disagree": 1}}, "all methods": {"on_each_member's_sign": {"agree": 3, "disagree": 0}, "on_each_pair's_order": {"agree": 2, "disagree": 1}}, "r²SCAN+rVV10 against rev-vdW-DF2": {"on_each_member's_sign": {"agree": 3, "disagree": 0}, "on_each_pair's_order": {"agree": 2, "disagree": 0, "too_close_to_tell": 1}, "mean_difference": 0.367, "mean_absolute_difference_as_percent_of_the_mean_size": 7.7, "mean_absolute_difference_in_changes_between_members_as_percent_of_their_mean_size": 16.7}, "optB88-vdW against rev-vdW-DF2": {"on_each_member's_sign": {"agree": 3, "disagree": 0}, "on_each_pair's_order": {"agree": 2, "disagree": 0, "too_close_to_tell": 1}, "mean_difference": 0.167, "mean_absolute_difference_as_percent_of_the_mean_size": 3.5, "mean_absolute_difference_in_changes_between_members_as_percent_of_their_mean_size": 10.3}, "RPBE against rev-vdW-DF2": {"on_each_member's_sign": {"agree": 3, "disagree": 0}, "on_each_pair's_order": {"agree": 2, "disagree": 0, "too_close_to_tell": 1}, "mean_difference": 1.86, "mean_absolute_difference_as_percent_of_the_mean_size": 39.1, "mean_absolute_difference_in_changes_between_members_as_percent_of_their_mean_size": 29.5}}}]}